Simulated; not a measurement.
{"formula": "SrCoPdGe2", "space_group": "I-4m2", "property": "magnetocrystalline anisotropy and orbital moments", "method": {"name": "r²SCAN with spin–orbit coupling, in the projected form, by second variation, summed by tetrahedra", "program": "dft", "known_error": "On 20 ferromagnetic metals in our tests, given their measured structures and orders, it had the measured easy direction for 16 and the anisotropy constant within a factor of two for 10, but another order can reverse its sign. r²SCAN has no unique form for spins that can tilt. On 60 random magnets with small cells, in the DFT code but with smearing, older PAW data and coarser k-meshes, the spin–orbit part in its multicollinear form, which we trust less, differed from the projected form's by a median of 21%, and had the other sign for 6. In the projected form, second variation came within 10% of self-consistent runs for 56 of the 58 of those that had both."}, "notes": ["In the calculated order, spins are opposed in all of the Co–Co pairs at 4.25 Å and in none at 6.01 Å. The real crystal's pattern can be another.", "The anisotropy is for 0 K, and includes the dipolar energy. We haven't tested the orbital moments against measurements.", "The remaining notes are on the crystal's structure and ground state.", "r²SCAN puts the magnetic metals Cr, Fe and Co too low in energy beside many of their compounds, so one that has been made can seem unstable, most of all where that element is among its competing phases.", "r²SCAN can give a metal moments that are too large, or that the real one lacks, and can choose the wrong order."], "caution": "Some of these results are doubtful; see the notes after them.", "values": {"anisotropy_constant_MJ_per_m3": 0.0009, "anisotropy_energy_meV_per_magnetic_atom": 0.0006, "easy_axis": "c", "hard_axis": "[1 −1 0]", "direction_is_clear_of_the_k_point_error": false, "orbital_moments_μB": {"spins along c": {"Co": 0.071}, "spins along [110]": {"Co": 0.082}}}, "structure": {"cell": {"a": 4.25, "c": 10.505}, "sites": [["Sr", "2a", 0, 0, 0], ["Co", "2c", 0, 0.5, 0.25], ["Pd", "2d", 0, 0.5, 0.75], ["Ge", "4e", 0, 0, 0.3665]], "relaxed_in": "r²SCAN", "starting_structure": "a calculated one from the Alexandria database"}, "ground_state": {"method": "r²SCAN", "program": "dft", "energy_above_hull_meV_per_atom": 26, "magnetic_order": "antiferromagnetic"}, "notes_on_the_results": {"notes": ["Spin–orbit coupling is added to the collinear state by second variation. In r²SCAN the spin moments within atomic spheres are Co ±1.59 μB.", "The easiest direction comes out as c. Spins along [110] cost 0.0006 meV per magnetic atom more, and along [1 −1 0], the hardest, 0.0030. The barrier between the first two is K = 0.0009 MJ/m³, to within about 0.0281 from the k-points and how they are summed. K is too near its error, so which direction is easier isn't settled. The order has less symmetry than the crystal, and this is for the domain whose spins are reversed by the shortest step along [1 −1 1] and kept by that along [111].", "In meV per magnetic atom, the energy along [110] less that along c is made of +0.0028 from spin–orbit coupling in second variation with smearing, −0.0043 from removing the smearing and +0.0021 from the dipolar fields between the atoms (without a sample's shape). Half the change in each element's spin–orbit energy is Sr −0.0185, Co −0.1042, Pd +0.0899, Ge +0.0418. That splits what two elements cause together equally between them, and would add up to the first part if second order were exact. The shares leave out what removing the smearing adds, so they are at best a rough guide to which element causes the anisotropy.", "Orbital moments are means over a site's atoms, projected on orthogonalised (Löwdin) atomic orbitals, in second variation, and positive where parallel to the atom's spin.", "The elements' parts nearly cancel, so second variation may be far off a self-consistent result.", "The dipolar part is summed over the spin density of the run without spin–orbit coupling. It leaves out each atom's field on itself, taking an atom to be all the points that lie nearest to it. With touching spheres as the atoms, it would be +0.0010 meV per magnetic atom, in place of +0.0021.", "In its projected form, r²SCAN sees the spin density only along the direction that is being tested, so a tilt of the spins away from that direction has no exchange field.", "By the DFT code's own check, second variation's spin–orbit part may be off even in sign, through terms of higher order in the coupling or too coarse a k-mesh.", "The finest k-mesh has 1,728 points. The directions' energies are summed on it by tetrahedra, which have no smearing but converge more slowly with the k-mesh. The density, the spin and orbital moments and the elements' shares have a Gaussian smearing of 0.1 eV. The PAW data and the cutoff, of 561 eV, are the defaults of the DFT code."]}, "run_times": {"this_property": ["r²SCAN single point (10 atoms, 216 k-points, spin-polarised): 45 s on 4 vCPUs (Intel Xeon).", "NumPy and SciPy, dipolar sum over the spin density: 7 s on 4 vCPUs (Intel Xeon).", "r²SCAN single point with force-theorem magnetic anisotropy, continued from the converged state (10 atoms, 216 k-points, 1,728-point k-mesh for the non-self-consistent bands, spin-polarised): 9.9 min on 4 vCPUs (Intel Xeon).", "Together these used 43 vCPU-minutes."]}}